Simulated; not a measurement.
{"formula": "Cu2CdSiSeS3", "space_group": "Cm", "property": "point defect", "of": {"defect": "N on S's site", "site": ["S", "2a", 0.8945, 0, 0.7394]}, "method": {"name": "HSE06 supercell at one k-point, with the atoms held where r²SCAN left them after a search in PBEsol, and corrected for its size", "program": "VASP 6.6.1, with our DFT code for the band gap and the permittivities, and pydefect 0.10.1 for the correction", "known_error": "Only two deep acceptors' levels were checked, which were 0.06 and 0.13 eV deeper than measured; it binds localised holes less deeply than our study in r²SCAN, by up to 2 eV in the widest gaps."}, "notes": ["Charges from +1 to −1 were calculated, in a supercell of 48 atoms whose images lie 10.1 Å apart. There, at one mean-value k-point, away from Γ, VASP relaxed eleven defect structures with PBEsol, and then, with r²SCAN, the best at each charge that the defect held. A relaxation stops, often at its first step in the second functional, once it is predicted to gain under 4 meV more in the first or 8 meV in the second, and that gain is counted. One that runs out of steps may have up to 50 meV left. The size correction (after Kumagai and Oba) uses a static permittivity of 9.2 to 10.3 by axis. Of two sites it is on the one that is lowest at a charge of −1, by 0.03 eV in PBEsol. Its other charges were started only there, and on another site its levels may differ.", "Only the nearest neighbours are listed, so longer bonds may be left out.", "The remaining notes are on the crystal's structure and ground state.", "r²SCAN puts Cu's and Ag's filled d levels too high, so such a compound's gap is typically 0.6 to 1.1 eV too narrow, and can close."], "values": {"host_band_gap_eV": 2.09, "stable_charges": [0, -1], "further_charges_may_be_stable": true, "transition_levels": [{"charges": "0/-1", "above_valence_band_eV": 0.67, "below_conduction_band_eV": 1.42}]}, "structure": {"cell": {"a": 7.823, "b": 7.805, "c": 6.473, "beta": 126.49}, "sites": [["Cu", "4b", 0, 0.2357, 0], ["Cd", "2a", 0.4908, 0, 0.4784], ["Si", "2a", 0.9813, 0, 0.4806], ["Se", "2a", 0.3443, 0, 0.7537], ["S", "2a", 0.8945, 0, 0.7394], ["S", "4b", 0.3595, 0.2823, 0.2265]], "relaxed_in": "r²SCAN", "starting_structure": "a calculated one from the Open Quantum Materials Database"}, "ground_state": {"method": "r²SCAN", "program": "our DFT code", "energy_above_hull_meV_per_atom": 14, "magnetic_order": "none"}, "notes_on_the_results": {"notes": ["VASP then ran HSE06 on three of the defect's structures and on the perfect cell, with the atoms held. Those are the states that were stable in r²SCAN or might become so, and the hybrid hasn't tested any other charge. The valence-band top is the perfect cell's highest level, moved by r²SCAN's step from its k-point to the true top, and the gap of 2.1 eV is HSE06's by our DFT code.", "As the Fermi level rises through the gap, the defect's charge goes from 0 to −1. (0/−1) lies 0.67 eV above the valence-band top and 1.42 eV below the conduction-band bottom. No positive state was found to be stable in the gap (but no starting structure put a second hole into the first one's distortion).", "Counting from the valence-band top, the study from r²SCAN's energies, in the same gap, has (0/−1) at 0.70 eV. That study's energy at a charge of 0 isn't plain r²SCAN's, whose self-interaction tends to spread a carrier. The trapped hole's energy is taken from its orbital, as calculated in the same structure without that carrier.", "At a charge of −1, it has 1 Si at 1.69 Å, 2 Cu at 1.98 Å and 1 Cd at 2.20 Å, where S had 1 Si at 2.15 Å, 2 Cu at 2.29 Å and 1 Cd at 2.55 Å. At a charge of 0, with one unpaired electron and 73% of the atoms' spin on two Cu and one N, it has 1 Si at 1.70 Å, 2 Cu at 1.92 Å and 1 Cd at 2.26 Å, where S had 1 Si at 2.15 Å, 2 Cu at 2.29 Å and 1 Cd at 2.55 Å, and lies 0.3 Å off the site, and 2 Cu atoms have moved 0.7 Å towards the defect's site.", "With self-interaction taken out, the study in r²SCAN traps a hole 0.70 eV from the valence-band top, at a charge of 0. Methods can differ by half an eV or more on such a carrier, even on one structure."]}, "run_times": {"this_property": ["Our DFT code, r²SCAN single point (8 atoms, 60 k-points): 7 s on 4 vCPUs (AMD EPYC 9R45).", "Our DFT code, HSE06 single point with band energies (8 atoms, 100 k-points, bands at 3 k-points): 95 s on 16 vCPUs (AMD EPYC).", "Our DFT code, r²SCAN single point with band energies (8 atoms, 128 k-points, bands at 4 k-points): 14 s on 4 vCPUs (AMD EPYC).", "Our DFT code, r²SCAN DFPT Γ-point phonons, permittivity and Born charges with their ground state (8 atoms, 128 k-points, further k-points of its own for the field's response): 3.9 min on 16 vCPUs (Intel Xeon).", "pydefect, finite-size charge corrections, 15 runs: 2 to 3 s each on 4 vCPUs, summing to 37 s.", "Its runs, timed or not, include those on the perfect crystal, and the semilocal search for the defect's structures."]}}